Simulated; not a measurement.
{"formula": "Na2USnTe4", "space_group": "P2/m", "property": "effective masses", "method": {"name": "r²SCAN+rVV10 without spin–orbit coupling or phonons, as the bare bands' conductivity masses, averaged over each edge's carriers at 300 K", "program": "The DFT code and BoltzTraP2 26.3.1"}, "notes": ["A carrier's mass is the harmonic mean over directions.", "The distance to the next band is the least at one k-point, among the states within 0.1 eV of the edge.", "A density-of-states mass is that of one band with both spins which would hold as many carriers.", "The moments are held in their order, which a real crystal may have lost at 300 K. Another order, even of nearly the same energy, can halve or double a heavy mass.", "Values are capped at 50 mₑ. A heavier mass is only rough, and the interpolation's noise can make it far too light.", "In reality an actinide's 5f bands are much changed by spin–orbit coupling and by correlation, which are left out, so the figures for any edge that is made of them are only a rough guide.", "Coordinates of k are in the reciprocal axes of the conventional cell.", "The remaining notes are on the crystal's structure and ground state.", "A partly filled 5f shell has several states in r²SCAN, and a calculation can end in one that is up to 0.1 eV per atom above the lowest, with another gap and another ranking of the magnetic orders.", "The ground state's moments on uranium are the spins alone, without the orbital moments that spin–orbit coupling brings. The real moments on uranium, and their order, may be quite different, or they may vanish.", "Spin–orbit coupling, which is left out, splits the 5f bands of uranium, and may change the band gap markedly.", "r²SCAN+rVV10 can choose the wrong magnetic order, or give one to a crystal that really has none."], "caution": "Some of these results are doubtful; see the notes after them.", "structure": {"cell": {"a": 7.696, "b": 4.487, "c": 7.865, "beta": 109.11}, "sites": [["Na", "1a", 0, 0, 0], ["Na", "1f", 0, 0.5, 0.5], ["U", "1e", 0.5, 0.5, 0], ["Sn", "1g", 0.5, 0, 0.5], ["Te", "2m", 0.2641, 0, 0.7595], ["Te", "2n", 0.2654, 0.5, 0.2428]], "relaxed_in": "r²SCAN+rVV10", "starting_structure": "a calculated one from the Alexandria database"}, "values": {"electron_mass_mₑ": 4.2, "electron_masses_by_direction_mₑ": {"along b": 2.4, "along c": 3.5, "normal to the bc plane": "over 50"}, "electron_density_of_states_mass_mₑ": 3.7, "effective_density_of_conduction_states_at_300_K_per_cm3": 1.8e+20, "conduction_bottom_at": "zone-boundary point k = (0.5, 0.5, 0)", "distance_to_the_next_conduction_band_of_its_spin_eV": 0.18, "distance_to_the_conduction_bottom_of_the_other_spin_eV": 1.04, "hole_mass_mₑ": 0.48, "hole_masses_by_direction_mₑ": {"along c": 0.23, "along b": 0.88, "normal to the bc plane": 1.5}, "hole_density_of_states_mass_mₑ": 0.48, "effective_density_of_valence_states_at_300_K_per_cm3": 8.3e+18, "valence_top_at": "zone-boundary point k = (0, 0.5, 0)", "distance_to_the_next_valence_band_of_its_spin_eV": 0.56, "distance_to_the_valence_top_of_the_other_spin_eV": 0.07}, "ground_state": {"method": "r²SCAN+rVV10", "program": "dft", "energy_above_hull_meV_per_atom": 12, "magnetic_order": "ferromagnetic", "kind_of_order_is_decided_in_this_method": false}, "notes_on_the_results": {"notes": ["The conduction band comes within 0.02 eV of its bottom at the zone-boundary point k = (0, 0.5, 0) too.", "Electrons, whose edge lies at the zone-boundary point k = (0.5, 0.5, 0): 2.39 mₑ along b, 3.49 along c and 94 normal to the bc plane, with a harmonic mean of 4.19. Their band comes within 0.02 eV of that edge at the zone-boundary point k = (0, 0.5, 0), where the gap counts as direct. Their density-of-states mass, that of one band with both spins which would hold as many carriers as all their valleys do, is 3.73 mₑ. At the edge's own wavevector, the next band of its spin lies 0.47 eV higher. Among the states within 0.1 eV of the edge, that vertical distance falls to about 0.18 eV. The other spin's edge lies about 1.04 eV higher.", "The gap of these bands, 0.24 eV, is well under HSE06's, 0.87, so a light band's mass is probably too light.", "The remaining notes are on the crystal's structure and ground state.", "The magnetic order is undecided, since the states that were compared may fill their orbitals differently.", "In r²SCAN+rVV10, a gap as narrow as this crystal's is often half the real one, or less."], "on_the_method": {"known_error": "We have no test on magnets or on bands as narrow as its electrons', whose masses depend strongly on the functional, and whose real carriers often hop as small polarons."}}, "run_times": {"this_property": ["r²SCAN+rVV10 single point with band energies, 6 runs (8 atoms, 168 k-points, spin-polarised): from 11 s (bands at 53 k-points) to 1.7 min (bands at 320 k-points) on 16 vCPUs, summing to 4.5 min.", "BoltzTraP2, band interpolation and Boltzmann transport (8 atoms, 6 bands, 637 irreducible k-points): 33 s on 4 vCPUs (AMD EPYC).", "Together these used 74 vCPU-minutes."]}}